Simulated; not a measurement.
{"series": "Ions by the loss of Cl from SbCl₃₋ₙBrₙ, in the gas", "what_changes": "the number of Cl ligands that Br replaces, n", "about": "These values are gathered from the members' own records, and the series may have further members that aren't given here. A pair of members is compared in the methods that have both. The methods disagree on it if two put it in opposite orders, each by more than any stated margin, and it's otherwise too close to tell if one is within that margin. Signs are counted likewise. A percentage is null where the mean size is within the margin. Agreement between methods doesn't show that they're right.", "quantities": [{"quantity": "the threshold at 0 K of dissociative attachment, with the electron on what is lost, in eV", "methods_and_checks": ["A threshold is the least energy that an electron has to bring for the parts at rest, with no barrier or resonance calculated, and a negative one means that the step gives out energy. Single points in PySCF, in a triple-zeta basis with diffuse functions (quadruple zeta for CCSD(T)), on ωB97X-D3(BJ) structures, with a shared spin–orbit shift and, unless the value is vertical, zero-point energy. A member may never have been made. Each ion has the lowest form that any start reached. Other isomers weren't searched for, and may lie lower. Thresholds of attachment aren't checked against measurements."], "members": [{"member": "e⁻ + SbCl2Br → SbClBr + Cl⁻", "ωB97M-V": -0.28, "PBE0-D3(BJ)": -0.2, "r²SCAN-D4": -0.23, "B2GP-PLYP-D3(BJ)": -0.23, "CCSD(T)": -0.21}, {"member": "e⁻ + SbClBr2 → SbBr2 + Cl⁻", "ωB97M-V": -0.32, "PBE0-D3(BJ)": -0.23, "r²SCAN-D4": -0.26, "B2GP-PLYP-D3(BJ)": -0.26, "CCSD(T)": -0.25}], "agreement": {"margin": 0.05, "all methods": {"on_each_member's_sign": {"agree": 2, "disagree": 0}, "on_each_pair's_order": {"agree": 0, "disagree": 0, "too_close_to_tell": 1}}, "PBE0-D3(BJ) against ωB97M-V": {"on_each_member's_sign": {"agree": 2, "disagree": 0}, "on_each_pair's_order": {"agree": 0, "disagree": 0, "too_close_to_tell": 1}, "mean_difference": 0.085, "mean_absolute_difference_as_percent_of_the_mean_size": 28.3, "mean_absolute_difference_in_changes_between_members_as_percent_of_their_mean_size": null}, "r²SCAN-D4 against ωB97M-V": {"on_each_member's_sign": {"agree": 2, "disagree": 0}, "on_each_pair's_order": {"agree": 0, "disagree": 0, "too_close_to_tell": 1}, "mean_difference": 0.055, "mean_absolute_difference_as_percent_of_the_mean_size": 18.3, "mean_absolute_difference_in_changes_between_members_as_percent_of_their_mean_size": null}, "B2GP-PLYP-D3(BJ) against ωB97M-V": {"on_each_member's_sign": {"agree": 2, "disagree": 0}, "on_each_pair's_order": {"agree": 0, "disagree": 0, "too_close_to_tell": 1}, "mean_difference": 0.055, "mean_absolute_difference_as_percent_of_the_mean_size": 18.3, "mean_absolute_difference_in_changes_between_members_as_percent_of_their_mean_size": null}, "CCSD(T) against ωB97M-V": {"on_each_member's_sign": {"agree": 2, "disagree": 0}, "on_each_pair's_order": {"agree": 0, "disagree": 0, "too_close_to_tell": 1}, "mean_difference": 0.07, "mean_absolute_difference_as_percent_of_the_mean_size": 23.3, "mean_absolute_difference_in_changes_between_members_as_percent_of_their_mean_size": null}}}, {"quantity": "the threshold at 0 K of dissociative ionisation, in eV", "methods_and_checks": ["A threshold is the least energy that an electron has to bring for the parts at rest, with no barrier or resonance calculated, and a negative one means that the step gives out energy. Single points in PySCF, in a triple-zeta basis with diffuse functions (quadruple zeta for CCSD(T)), on ωB97X-D3(BJ) structures, with a shared spin–orbit shift and, unless the value is vertical, zero-point energy. A member may never have been made. Each ion has the lowest form that any start reached. Other isomers weren't searched for, and may lie lower. The check that follows covers only the members that are marked as within it. On 16 measured thresholds of dissociative ionisation (of halomethanes, three hydrides and three carbonyls), ωB97M-V is off by a mean of 0.25 eV (2.1%), which passes the limit of 3% that was set beforehand, as do its trends."], "members": [{"member": "e⁻ + SbCl2Br → SbClBr⁺ + Cl + 2 e⁻", "ωB97M-V": 11.54, "PBE0-D3(BJ)": 11.53, "r²SCAN-D4": 11.56, "B2GP-PLYP-D3(BJ)": 11.44, "CCSD(T)": 11.49}, {"member": "e⁻ + SbClBr2 → SbBr2⁺ + Cl + 2 e⁻", "ωB97M-V": 11.42, "PBE0-D3(BJ)": 11.39, "r²SCAN-D4": 11.41, "B2GP-PLYP-D3(BJ)": 11.3, "CCSD(T)": 11.35}], "agreement": {"margin": 0.05, "all methods": {"on_each_member's_sign": {"agree": 2, "disagree": 0}, "on_each_pair's_order": {"agree": 1, "disagree": 0}}, "PBE0-D3(BJ) against ωB97M-V": {"on_each_member's_sign": {"agree": 2, "disagree": 0}, "on_each_pair's_order": {"agree": 1, "disagree": 0}, "mean_difference": -0.02, "mean_absolute_difference_as_percent_of_the_mean_size": 0.2, "mean_absolute_difference_in_changes_between_members_as_percent_of_their_mean_size": 16.7}, "r²SCAN-D4 against ωB97M-V": {"on_each_member's_sign": {"agree": 2, "disagree": 0}, "on_each_pair's_order": {"agree": 1, "disagree": 0}, "mean_difference": 0.005, "mean_absolute_difference_as_percent_of_the_mean_size": 0.1, "mean_absolute_difference_in_changes_between_members_as_percent_of_their_mean_size": 25.0}, "B2GP-PLYP-D3(BJ) against ωB97M-V": {"on_each_member's_sign": {"agree": 2, "disagree": 0}, "on_each_pair's_order": {"agree": 1, "disagree": 0}, "mean_difference": -0.11, "mean_absolute_difference_as_percent_of_the_mean_size": 1.0, "mean_absolute_difference_in_changes_between_members_as_percent_of_their_mean_size": 16.7}, "CCSD(T) against ωB97M-V": {"on_each_member's_sign": {"agree": 2, "disagree": 0}, "on_each_pair's_order": {"agree": 1, "disagree": 0}, "mean_difference": -0.06, "mean_absolute_difference_as_percent_of_the_mean_size": 0.5, "mean_absolute_difference_in_changes_between_members_as_percent_of_their_mean_size": 16.7}}}, {"quantity": "the threshold at 0 K of dissociative attachment, with the electron on what remains, in eV", "methods_and_checks": ["A threshold is the least energy that an electron has to bring for the parts at rest, with no barrier or resonance calculated, and a negative one means that the step gives out energy. Single points in PySCF, in a triple-zeta basis with diffuse functions (quadruple zeta for CCSD(T)), on ωB97X-D3(BJ) structures, with a shared spin–orbit shift and, unless the value is vertical, zero-point energy. A member may never have been made. Each ion has the lowest form that any start reached. Other isomers weren't searched for, and may lie lower. Thresholds of attachment aren't checked against measurements."], "members": [{"member": "e⁻ + SbCl2Br → SbClBr⁻ + Cl", "note": "The methods disagree on the spin of SbClBr⁻: the singlet is lower in ωB97M-V, by up to 0.05 eV. The relaxed SbClBr⁻ is taken as the triplet in every method.", "ωB97M-V": 1.42, "PBE0-D3(BJ)": 1.42, "r²SCAN-D4": 1.43, "B2GP-PLYP-D3(BJ)": 1.39, "CCSD(T)": 1.4}, {"member": "e⁻ + SbClBr2 → SbBr2⁻ + Cl", "note": "The methods disagree on the spin of SbBr2⁻: the singlet is lower in ωB97M-V, by up to 0.03 eV. The relaxed SbBr2⁻ is taken as the triplet in every method.", "ωB97M-V": 1.31, "PBE0-D3(BJ)": 1.31, "r²SCAN-D4": 1.32, "B2GP-PLYP-D3(BJ)": 1.3, "CCSD(T)": 1.28}], "agreement": {"margin": 0.05, "all methods": {"on_each_member's_sign": {"agree": 2, "disagree": 0}, "on_each_pair's_order": {"agree": 1, "disagree": 0}}, "PBE0-D3(BJ) against ωB97M-V": {"on_each_member's_sign": {"agree": 2, "disagree": 0}, "on_each_pair's_order": {"agree": 1, "disagree": 0}, "mean_difference": 0.0, "mean_absolute_difference_as_percent_of_the_mean_size": 0.0, "mean_absolute_difference_in_changes_between_members_as_percent_of_their_mean_size": 0.0}, "r²SCAN-D4 against ωB97M-V": {"on_each_member's_sign": {"agree": 2, "disagree": 0}, "on_each_pair's_order": {"agree": 1, "disagree": 0}, "mean_difference": 0.01, "mean_absolute_difference_as_percent_of_the_mean_size": 0.7, "mean_absolute_difference_in_changes_between_members_as_percent_of_their_mean_size": 0.0}, "B2GP-PLYP-D3(BJ) against ωB97M-V": {"on_each_member's_sign": {"agree": 2, "disagree": 0}, "on_each_pair's_order": {"agree": 1, "disagree": 0}, "mean_difference": -0.02, "mean_absolute_difference_as_percent_of_the_mean_size": 1.5, "mean_absolute_difference_in_changes_between_members_as_percent_of_their_mean_size": 18.2}, "CCSD(T) against ωB97M-V": {"on_each_member's_sign": {"agree": 2, "disagree": 0}, "on_each_pair's_order": {"agree": 1, "disagree": 0}, "mean_difference": -0.025, "mean_absolute_difference_as_percent_of_the_mean_size": 1.8, "mean_absolute_difference_in_changes_between_members_as_percent_of_their_mean_size": 9.1}}}]}